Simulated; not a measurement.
{"formula": "IrPdAl2", "space_group": "P4/mmm", "property": "Bader charges", "method": {"name": "r²SCAN, with Bader's analysis of the density", "program": "our DFT code", "known_error": "In our tests on over 100 crystals, our DFT code's and VASP's mean charges of an element differed by 0.01 e in the median, and by about 0.3 e at most, in perchlorates, where our DFT code's match a calculation with all the electrons."}, "notes": ["A Bader charge is not an oxidation state: in a salt it's usually smaller, and in an alloy it also counts how the atoms share the space.", "Our own script averages the atoms' charges, and gives any maximum of the density on a bond between two like atoms of a non-metal or metalloid to those atoms.", "Electrons between the atoms, as in an electride, count as an atom's unless the density has a maximum there.", "The values leave out spin–orbit coupling."], "structure": {"cell": {"a": 2.913, "c": 6.537}, "sites": [["Ir", "1a", 0, 0, 0], ["Pd", "1b", 0, 0, 0.5], ["Al", "2h", 0.5, 0.5, 0.2416]], "relaxed_in": "r²SCAN", "starting_structure": "a calculated one from the Alexandria database"}, "values": {"mean_charges_e": {"Ir": -2.58, "Pd": -1.57, "Al": 2.08}, "mean_basin_volumes_Å3": {"Ir": 24.1, "Pd": 20.8, "Al": 5.3}}, "ground_state": {"method": "r²SCAN", "program": "our DFT code", "energy_above_hull_meV_per_atom": 21, "magnetic_order": "none"}, "run_times": {"this_property": ["Our DFT code, r²SCAN single point with Bader charges (4 atoms, 3,584 k-points): 16 s on 4 vCPUs (AMD EPYC)."]}}